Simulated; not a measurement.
{"formula": "Hg3Se2Cl2", "space_group": "I2_13", "property": "point defect", "of": {"defect": "interstitial Hg"}, "method": {"name": "HSE06 supercell at one k-point, with the atoms held where r²SCAN+rVV10 left them after a search in PBEsol, and corrected for its size", "program": "VASP 6.6.1, with our DFT code for the band gap and the permittivities, and pydefect 0.10.1 for the correction"}, "notes": ["Charges from +2 to 0 were calculated, in a supercell of 56 atoms whose images lie 12.8 Å apart. There, at one mean-value k-point, away from Γ, VASP relaxed eight defect structures with PBEsol, and then, with r²SCAN+rVV10, the best at each charge that the defect held. A relaxation stops, often at its first step in the second functional, once it is predicted to gain under 4 meV more in the first or 8 meV in the second, and that gain is counted. One that runs out of steps may have up to 50 meV left. The size correction (after Kumagai and Oba) uses a static permittivity of 14.2.", "Only its likeliest places were calculated, so a lower one may have been missed. Only the nearest neighbours are listed, so longer bonds may be left out.", "The remaining notes are on the crystal's structure and ground state.", "The gap in r²SCAN+rVV10 is typically 20 to 30% too narrow, by our tests."], "caution": "Some of these results are doubtful; see the notes after them.", "structure": {"cell": {"a": 9.058}, "sites": [["Hg", "12b", 0.3084, 0, 0.25], ["Se", "8a", 0.2768, 0.2768, 0.2768], ["Cl", "8a", 0.0189, 0.0189, 0.0189]], "relaxed_in": "r²SCAN+rVV10", "starting_structure": "a measured one from the Crystallography Open Database"}, "values": {"host_band_gap_eV": 2.89, "stable_charges": [2, 0], "further_charges_may_be_stable": true, "transition_levels": [{"charges": "+2/0", "above_valence_band_eV": 2.26, "below_conduction_band_eV": 0.62}]}, "ground_state": {"method": "r²SCAN+rVV10", "program": "our DFT code", "energy_above_hull_meV_per_atom": 0, "magnetic_order": "none"}, "notes_on_the_results": {"notes": ["VASP then ran HSE06 on four of the defect's structures and on the perfect cell, with the atoms held. Those are the states that were stable in r²SCAN or might become so, and the hybrid hasn't tested any other charge. The valence-band top is the perfect cell's highest level, moved by r²SCAN's step from its k-point to the true top, and the gap of 2.9 eV is HSE06's by our DFT code. These values leave out spin–orbit coupling, which narrows the ground state's gap by 0.02 eV.", "As the Fermi level rises through the gap, the defect's charge goes from +2 to 0. (+2/0) lies 2.26 eV above the valence-band top and 0.62 eV below the conduction-band bottom. It takes more than one electron at once, but there the charge +1 lies 0.10 eV higher, so near that a negative U isn't shown. No negative state was found to be stable in the gap.", "Counting from the valence-band top, the study from r²SCAN+rVV10's energies, in the same gap, has (+2/0) at 2.06 eV.", "At a charge of +2, it has 1 Cl at 2.36 Å and 1 Se at 2.45 Å, and one Se atom has moved 0.8 Å away from it. At a charge of 0, it has 2 Se at 2.82 to 3.03 Å, 1 Cl at 2.84 Å and 2 Hg at 2.85 to 2.94 Å, and one Cl atom has moved 0.9 Å away from it.", "No run was made at a negative charge, since the search stops where PBEsol shows no level of the defect's own for more electrons, so such a state isn't ruled out.", "HSE06 often makes so wide a gap too narrow, by a few tenths of an eV or, in the widest, by over 2 eV, so levels may lie further from one edge or both than is given, and one just inside the true gap may be missed."], "on_the_method": {"known_error": "This sort of defect wasn't checked systematically, but donors' levels deeper than 0.1 eV were 0.3 eV from measured ones on average, and anion vacancies' 0.5 eV."}}, "run_times": {"this_property": ["Our DFT code, r²SCAN single point, 2 runs (14 atoms): 10 s (3×3×3 k-mesh) and 23 s (5×5×5 k-mesh) on 4 vCPUs (Intel Xeon).", "Our DFT code, r²SCAN single point with band energies, 2 runs (14 atoms, 3×3×3 k-mesh): 20 s (bands at 9 k-points) and 23 s (bands at 22 k-points) on 4 vCPUs (Intel Xeon).", "Our DFT code, HSE06 single point with band energies (14 atoms, 3×3×3 k-mesh, bands at 1 k-point): 30 s on 16 vCPUs (AMD EPYC).", "Our DFT code, r²SCAN single point with band energies (14 atoms, 4×4×4 k-mesh, bands at 4 k-points): 19 s on 4 vCPUs (Intel Xeon).", "Our DFT code, r²SCAN DFPT Γ-point phonons, permittivity and Born charges with their ground state (14 atoms, 4×4×4 k-mesh, further k-points of its own for the field's response): 45 s on 16 vCPUs (AMD EPYC).", "pydefect, finite-size charge corrections, 14 runs: 2 to 3 s each on 4 vCPUs, summing to 36 s.", "Its runs, timed or not, include those on the perfect crystal, and the semilocal search for the defect's structures."]}}